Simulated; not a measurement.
{"film": "amorphous In–Ga–Zn oxide (In:Ga:Zn = 2:2:1)", "defect": "one added H", "method": "Plane-wave PAW DFT in VASP 6.6.1, with the potentials In_d, Ga_d_GW, Zn, O and H, at 450 eV, in a periodic amorphous cell of about 72 metal atoms, made self-consistent at the one k-point (¼, ¼, ¼). Each run begins with a rough one in PBEsol, which in a charged cell gives a BRMIX warning, as it starts from neutral atoms. Every run is a single point at a structure that r²SCAN relaxed in our DFT code, in a cell that a learned potential had quenched. A defect's structure is a minimum from a search about one site. It needn't be the lowest there, nor its charge the stable one. The cell has one defect for about 100 O, and a uniform background cancels any charge. Its O are matched to the perfect film's by the least movement, which also names any vacant site, and a distance from the defect is from the nearest of that site and its H. r²SCAN and LAK are meta-GGAs, and HSE06 is a screened hybrid. A shift is a core electron's binding energy, as XPS sees it, less its element's mean in the perfect cell. An initial-state shift has no hole, and is that of the depth of r²SCAN's 1s level, for the metals too. A shift with the hole comes from the cost in total energy of taking an electron from one atom's O 1s, In 3d, Ga 2p or Zn 2p shell and out of the cell, while the valence electrons relax, without spin, and the atoms and the other core electrons are held. That cost less the 1s level's depth is set against its mean over eight O, or two atoms of that metal, drawn at random from the perfect cell, and the difference is added to the initial-state shift. A defect's cell is aligned with the perfect one on the levels of the half of the atoms that lie furthest from the defect. The atoms described are any hydroxyl's O, the nearest metal to any H on metal and, where electrons are trapped, the nearby metal or pair of metals whose spheres gain most s electrons in r²SCAN. Beside an H, those must also match the metals that hold the electrons in our DFT code. If that leaves no O or no metal, the most changed one is added, which is that within 4 Å whose 1s level the defect moves most, up or down. In, Ga and Zn count as bonded to O within 2.65, 2.35 and 2.5 Å, and to H within 2.45, 2.2 and 2.25, and H to O within 1.3.", "film's_making": "The film is modelled by 8 cubic, periodic and stoichiometric cells of 168 atoms, with no surface and no hydrogen of their own. A learned potential cooled each from a melt, at 10 K/ps from 1,900 to 700 K, at no pressure. r²SCAN relaxed the cells to zero pressure, though a cube keeps a shear stress of about 1 GPa, and aged them: it put a vacancy (neutral, and +2) or a proton at each O, or a hydride beside each metal atom, relaxed, undid that and relaxed again, and kept any form that was over 0.04 eV lower with no O–O or metal–metal bond. A wider search can still find lower ones. A sputtered or ALD film isn't made so, and its structure may differ.", "known_errors": "An initial-state shift can have the wrong sign beside a defect: in our first 450 or so defects, r²SCAN's hole added 0.4 to 1.0 eV at a hydroxyl, and took 0.3 to 1.0 eV from a metal with trapped electrons, 0.2 ± 0.1 from a hydride's metal and 0.1 ± 0.2 from an O beside a vacancy. Beside a charged defect that was alone, with no free carriers, the shifts would be roughly 0.2 eV higher for each positive charge and lower for each negative one, which can be 100% of them, and that isn't added. The few drawn atoms leave the zero of the shifts with a hole unsure by about 0.04 eV, or 8% of a shift of 0.5 eV. In five defects' cells, a cutoff of 600 eV or four k-points moved r²SCAN's shifts by at most 0.01 eV, or 2% of their mean size. Between gases, such shifts were within about 5% of those of PySCF with all electrons, though each metal had only two or three gases. No larger cell was tried, and no second code has repeated a film.", "lab_check": "Against hydroxyls' measured O 1s shifts in eight crystalline hydroxides and oxyhydroxides, r²SCAN's were 14% (0.16 eV) off on average, mostly too small, which passes our bar of 25%. LAK's and HSE06's were 12% off. In amorphous InGaZnO₄, ZnGa₂O₄ and ZnAl₂O₄, seven separations of O 1s from a metal's line, less the same in that metal's own oxide, were 92% (0.23 eV) off in r²SCAN, which misses that bar, though the sources themselves scatter by 0.1 to 0.3 eV. The shifts of metal–metal bonds in GaSe and InSe had the right sign and were 33% too small, but are too few for a test. No shift at a vacancy or a hydride was checked.", "series": "XPS shifts: added H atoms in amorphous In–Ga–Zn oxide (In:Ga:Zn = 2:2:1)", "cell": {"name": "cell 1, site 137", "atoms_with_no_defect": "In28 Ga28 Zn14 O98", "side_Å": 12.92, "film's_density_g/cm³": 5.88}, "charge": "−1", "hydrogen_is": "a hydroxyl", "atoms_within_4_Å_of_the_defect_or_described_below,_by_their_numbers_in_this_cell,_xyz_in_Å": "H 168: 0.00 0.00 0.00; O 115: 0.56 0.55 0.56; O 142: 1.50 -1.75 -0.49; O 137: -2.03 1.48 0.34; In 10: -0.66 1.61 1.96; In 7: 2.39 -0.49 0.98; In 13: -0.31 -2.74 -0.40; O 113: -2.05 -2.00 0.50; O 132: 1.60 1.47 -2.10; O 153: -1.04 -0.32 2.92; Zn 58: 1.08 2.82 -0.84; O 88: -0.91 -2.00 -2.26; In 0: 2.23 -0.80 -2.19; Ga 46: -1.91 2.34 -1.32; O 143: 0.47 3.19 0.94; Ga 28: -2.45 -1.17 2.12; O 93: 3.54 0.11 -0.80; Zn 56: 0.25 1.25 -3.46; O 123: -1.59 1.60 -2.98; O 152: 3.02 1.46 1.67; O 85: 0.66 -3.50 1.49; In 6: 0.73 -1.51 3.50; O 159: 0.88 -0.69 -3.76", "about_this_form": ["Its H is bonded as at charge +1, and metals nearby trap the two further electrons. Except in Ga-rich films with no In, such forms nearly always lie over their site's form at +1 in HSE06, even with the Fermi level at the conduction edge.", "The film doesn't go back once this defect is undone, so its changes include a lasting rearrangement."], "atoms": [{"line": "O 1s of atom 115", "is": "a hydroxyl's O", "neighbours_(and_how_many_O_each_metal_has)": "In at 2.14 Å (6 O), In at 2.15 Å (5 O); H at 0.963 Å", "from_the_defect_Å": 0.96, "in_the_perfect_film": "In at 2.01 Å (4 O), In at 2.10 Å (5 O), In at 2.13 Å (5 O)", "moved_from_there_Å": 3.02, "initial-state_shift_in_r²SCAN_eV": 0.07, "of_which_the_change_from_the_perfect_film_eV": 0.36, "shift_with_the_hole_eV": {"r²SCAN": 0.75, "LAK": 0.86, "HSE06": 0.74}}, {"line": "In 3d of atom 6", "is": "a metal with a share of the trapped electrons", "neighbours": "O at 2.21, 2.21 and 2.26 Å; nearest metal In at 3.15 Å", "from_the_defect_Å": 3.88, "in_the_perfect_film": "O at 2.01, 2.06, 2.09 and 2.15 Å; nearest metal Ga at 3.25 Å", "moved_from_there_Å": 0.54, "s_electrons_gained_in_r²SCAN": 0.2, "initial-state_shift_in_r²SCAN_eV": 0.44, "of_which_the_change_from_the_perfect_film_eV": 0.04, "shift_with_the_hole_eV": {"r²SCAN": -0.22, "LAK": -0.2, "HSE06": -0.25}}], "other_atoms_within_4_Å": {"columns": "the atom (and its neighbours), its distance from the defect in Å, its initial-state shift in r²SCAN, and the change in that from the perfect film, in eV", "rows": ["O 142 (In3) 2.36 -0.60 -0.37", "O 137 (InGa2) 2.54 0.23 -0.21", "In 10 (6 O, was 5 O) 2.62 0.00 -0.38", "In 7 (5 O) 2.63 0.25 0.19", "In 13 (5 O) 2.78 -0.50 -0.15", "O 113 (In2Ga) 2.91 -0.28 -0.07", "O 132 (In2Zn2) 3.03 -0.23 -0.05", "O 153 (In2Ga) 3.11 0.12 -0.16", "Zn 58 (4 O) 3.14 0.28 0.07", "O 88 (InGaZn) 3.16 -0.82 0.04", "In 0 (5 O) 3.23 -0.07 0.03", "Ga 46 (4 O) 3.30 0.27 -0.05", "O 143 (InGaZn2) 3.36 -0.01 -0.10", "Ga 28 (4 O) 3.45 -0.17 -0.14", "O 93 (In3Ga) 3.63 -0.12 0.09", "Zn 56 (4 O) 3.69 -0.11 -0.01", "O 123 (InGaZn) 3.74 0.17 0.01", "O 152 (In3Ga, was In2Ga) 3.74 -0.14 0.23", "O 85 (In2Ga) 3.86 0.19 -0.32", "O 159 (In2GaZn) 3.92 -0.08 -0.03"]}, "initial-state_shifts_in_r²SCAN_of_the_cell's_97_O_other_than_a_hydroxyl's": {"mean_change_from_the_perfect_film_of_the_12_within_4_Å_eV": -0.08, "greatest_eV": {"here": 0.9, "at_the_same_sites_in_the_perfect_film": 1.0}, "number_over_+0.8_eV": {"here": 1, "at_the_same_sites_in_the_perfect_film": 2}}, "rough_addition_to_the_shifts_beside_the_defect_if_it_were_alone,_with_no_background_or_free_carriers,_as_a_point_charge_in_the_film's_calculated_static_permittivity_eV": -0.21, "mean_seconds_for_one_hole_on_16_vCPUs,_with_the_last_two_starting_from_r²SCAN's_orbitals": {"the start in PBEsol": 208, "r²SCAN": 274, "LAK": 404, "HSE06": 2474}, "run_times": ["r²SCAN ground state, with core levels and field gradients, in VASP, 2 runs (168 to 169 atoms): 822 to 900 s each on 16 vCPUs (AMD EPYC, Intel Xeon).", "single points with a core hole in r²SCAN, then LAK, then HSE06, in VASP, 2 runs (169 atoms): 3,099 to 3,629 s each on 16 vCPUs (AMD EPYC, Intel Xeon).", "LAK ground state, with core levels and field gradients, in VASP (169 atoms): 753 s on 16 vCPUs (AMD EPYC).", "HSE06 ground state, with core levels and field gradients, in VASP (169 atoms): 2,789 s on 16 vCPUs (AMD EPYC)."]}